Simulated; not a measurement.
{"formula": "Mg2MnVO6", "space_group": "P1", "property": "band gap", "method": {"name": "HSE06, without phonons or spin–orbit coupling", "program": "dft", "known_error": "In our tests on 44 magnetic insulators of 3d metals, HSE06 missed the measured gap, mostly an edge of absorption, by 0.7 eV on average, and was usually too wide."}, "notes": ["The least direct gap is taken within one spin.", "HSE06's band edges were sought on its k-mesh, at points where the ground state's bands lie at or near their edges, and where its own levels pointed to a narrower gap. So a place that symmetry doesn't fix is usually taken from those bands, and is only rough.", "Coordinates of k are in the reciprocal axes of the conventional cell.", "The remaining notes are on the crystal's structure and ground state.", "r²SCAN+U can choose the wrong magnetic order, or give one to a crystal that really has none."], "structure": {"cell": {"a": 4.976, "b": 5.048, "c": 5.34, "alpha": 61.93, "beta": 89.47, "gamma": 61.19}, "sites": [["Mg", "1a", 0, 0, 0], ["Mg", "1a", 0.4945, 0.0168, 0.481], ["Mn", "1a", 0.7825, 0.4374, 0.3543], ["V", "1a", 0.2833, 0.4253, 0.8536], ["O", "1a", 0.0752, 0.5157, 0.1649], ["O", "1a", 0.2091, 0.8578, 0.6983], ["O", "1a", 0.3985, 0.9539, 0.1469], ["O", "1a", 0.5623, 0.2689, 0.6623], ["O", "1a", 0.6871, 0.2479, 0.1703], ["O", "1a", 0.9304, 0.5189, 0.6602]], "relaxed_in": "r²SCAN+U (U = 1.7 eV on Mn and 1 eV on V)", "starting_structure": "a calculated one from the Alexandria database"}, "values": {"band_gap_eV": 1.77, "gap_type": "indirect", "valence_top_at": "zone-boundary point k = (0, 0, 0.5)", "conduction_bottom_at": "near k = (−0.24, 0.36, 0.07)", "least_direct_gap_eV": 1.94, "least_direct_gap_at": "near k = (−0.24, 0.36, 0.07)", "sizes_of_the_largest_moments_within_atomic_spheres_μB": {"Mn": 3.22, "V": 0.13}}, "ground_state": {"method": "r²SCAN+U", "program": "dft", "energy_above_hull_meV_per_atom": 96, "band_gap_eV": 0.66, "magnetic_order": "ferromagnetic"}, "notes_on_the_results": {"notes": ["Both edges belong to the majority spin."]}, "run_times": {"this_property": ["HSE06 single point with band energies (10 atoms, 80 k-points, bands at 7 k-points, spin-polarised): 26 s on 16 vCPUs (AMD EPYC)."]}}